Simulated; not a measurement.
{"formula": "AgHf2TeO8", "space_group": "Cmmm", "property": "phonon spectrum", "method": {"name": "harmonic phonons by finite displacements in r²SCAN", "program": "The DFT code for the forces and phonopy 4.13 for the interpolation, with our own scripts for the force constants and sums", "known_error": "In our tests of r²SCAN on magnetic insulators, mostly with a U, the highest optical frequency at Γ, without any longitudinal shift, was typically 1% from the measured one and at worst 35% (17 crystals), and the entropy, which lacks the spins' part, up to 22% too low (4)."}, "notes": ["The force constants are from frozen waves at 8 distinct wavevectors, on a superlattice that is at least 9 Å across.", "Its magnetic state has less symmetry than its space group, as has any distortion that comes with it, which can split modes, and where it makes two kinds of one named point, the softer is listed.", "The LO–TO splitting is from Born charges and ε∞ found by perturbation theory with PBEsol+U, on the crystal as relaxed in PBEsol+U, with a U of 5 eV on Ag, so the longitudinal modes and the highest frequency are less sure than the rest.", "On a superlattice under 10 Å across the displacements may be off by 5% or more, since it has few of the long waves on which they rest.", "The sums over the modes are given whether or not the crystal survives to each temperature, and leave out anharmonicity, thermal expansion and the spins' part.", "An instability between the calculated wavevectors could be missed, as could a weak one to a uniform strain.", "The Debye temperature is that of a Debye spectrum with the same mean frequency, and can lie far from the usual one, which rests on the sound waves.", "The dispersion's lines are in the reciprocal axes of the conventional cell, and run from Γ up to the wave that doubles the primitive cell. A point with * is interpolated, which is least sure for the lowest branches, and can make a real mode imaginary. At ζ = 0 the longitudinal modes have their shift for that direction. On a superlattice under 10 Å across, a low mode with * can be off by half or more, as one was in our test of HfVGe. The moments make some equivalent directions unlike. Each line is only one of those, and its indices don't say which.", "Wavevectors q are in the reciprocal axes of the conventional cell.", "The values leave out spin–orbit coupling.", "The remaining notes are on the crystal's structure and ground state.", "r²SCAN can choose the wrong magnetic order, or give one to a crystal that really has none."], "caution": "The crystal's structure or ground state is in some doubt; see the notes after the results.", "structure": {"cell": {"a": 6.658, "b": 6.714, "c": 6.624}, "sites": [["Ag", "2a", 0, 0, 0], ["Hf", "4l", 0, 0.5, 0.2456], ["Te", "2d", 0, 0, 0.5], ["O", "4g", 0.3137, 0, 0], ["O", "4h", 0.292, 0, 0.5], ["O", "8n", 0, 0.1966, 0.2912]], "relaxed_in": "r²SCAN", "starting_structure": "a calculated one from the Alexandria database"}, "values": {"has_imaginary_modes": false, "highest_frequency_cm-1": 836, "optical_frequencies_at_gamma_cm-1": [83, 93, 112, 129, 133, 158, 196, 202, 229, 233, 238, 242, 250, 258, 290, 312, 318, 393, 412, 427, 427, 460, 474, 490, 509, 585, 599, 611, 613, 638, 691, 763, 810], "frequencies_at_zone_boundary_cm-1": {"q = (0, 0, 1/2)": [32, 56, 69, 69, 133, 155, 156, 157, 158, 180, 199, 201, 204, 220, 256, 257, 305, 308, 318, 345, 385, 423, 425, 447, 465, 488, 517, 553, 589, 602, 612, 635, 659, 683, 790, 808], "q = (1, 0, 0)": [44, 63, 76, 86, 90, 122, 147, 174, 181, 196, 202, 207, 221, 232, 249, 253, 261, 278, 333, 342, 354, 388, 454, 458, 469, 478, 485, 514, 546, 587, 599, 640, 654, 738, 770, 814], "q = (1, 0, 1/2)": [55, 75, 83, 88, 157, 161, 171, 178, 181, 184, 198, 207, 212, 232, 252, 253, 260, 278, 332, 353, 382, 390, 444, 451, 465, 469, 503, 504, 525, 594, 600, 634, 680, 722, 772, 811], "q = (1/2, 1/2, 0)": [76, 76, 79, 110, 130, 131, 136, 138, 151, 158, 204, 209, 237, 239, 253, 259, 261, 266, 312, 374, 382, 404, 408, 446, 477, 487, 490, 505, 544, 572, 644, 685, 690, 722, 783, 786], "q = (1/2, 1/2, 1/2)": [84, 99, 114, 118, 120, 124, 137, 158, 200, 206, 214, 217, 220, 221, 235, 256, 272, 303, 320, 338, 377, 403, 416, 456, 475, 476, 501, 517, 529, 574, 659, 672, 686, 742, 768, 783]}, "dispersion_cm-1": {"(ζ, 0, 0)": {"ζ = 0": [0, 0, 0, 83, 93, 112, 129, 133, 169, 196, 217, 229, 233, 238, 242, 250, 258, 290, 312, 339, 393, 412, 427, 427, 460, 474, 490, 569, 585, 599, 613, 638, 646, 691, 763, 810], "ζ = 1/2*": [58, 73, 85, 106, 122, 139, 145, 152, 171, 181, 203, 208, 238, 241, 244, 264, 273, 273, 322, 366, 373, 380, 424, 457, 470, 482, 486, 508, 570, 575, 604, 649, 660, 731, 775, 836], "ζ = 1": [44, 63, 76, 86, 90, 122, 147, 174, 181, 196, 202, 207, 221, 232, 249, 253, 261, 278, 333, 342, 354, 388, 454, 458, 469, 478, 485, 514, 546, 587, 599, 640, 654, 738, 770, 814]}, "(0, ζ, 0)": {"ζ = 0": [0, 0, 0, 83, 95, 112, 129, 133, 158, 196, 203, 229, 233, 238, 250, 256, 290, 291, 318, 361, 393, 412, 427, 460, 462, 474, 490, 509, 585, 599, 611, 613, 691, 763, 775, 810], "ζ = 1/2*": [38, 64, 75, 84, 104, 124, 135, 146, 146, 188, 195, 213, 218, 228, 241, 258, 260, 279, 318, 347, 390, 416, 442, 444, 467, 479, 495, 512, 541, 605, 627, 670, 687, 724, 762, 802], "ζ = 1": [44, 63, 76, 86, 90, 122, 147, 174, 181, 196, 202, 207, 221, 232, 249, 253, 261, 278, 333, 342, 354, 388, 454, 458, 469, 478, 485, 514, 546, 587, 599, 640, 654, 738, 770, 814]}, "(0, 0, ζ)": {"ζ = 0": [0, 0, 0, 83, 93, 112, 133, 139, 158, 196, 203, 229, 238, 242, 247, 250, 258, 290, 312, 318, 412, 427, 427, 445, 474, 490, 509, 552, 585, 611, 613, 633, 638, 691, 785, 810], "ζ = 1/4*": [16, 34, 79, 80, 85, 122, 148, 155, 158, 202, 203, 210, 221, 236, 254, 256, 279, 300, 311, 318, 415, 416, 426, 454, 461, 490, 514, 553, 587, 606, 611, 637, 648, 688, 788, 809], "ζ = 1/2": [32, 56, 69, 69, 133, 155, 156, 157, 158, 180, 199, 201, 204, 220, 256, 257, 305, 308, 318, 345, 385, 423, 425, 447, 465, 488, 517, 553, 589, 602, 612, 635, 659, 683, 790, 808]}}, "density_of_states": {"bin_width_cm-1": 50, "percent_of_modes": [1, 9, 10, 9, 13, 8, 5, 5, 5, 10, 5, 3, 4, 5, 3, 4, 2]}, "mean_frequency_cm-1": 357, "mean_frequency_by_element_cm-1": {"Ag": 155, "Hf": 151, "Te": 262, "O": 446}, "debye_temperature_of_the_mean_frequency_K": 685, "widest_gap_cm-1": 0, "zero_point_energy_meV_per_atom": 66.4, "vibrational_free_energy_meV_per_atom": {"50 K": 66, "100 K": 64, "200 K": 55, "298 K": 38, "600 K": -51, "1000 K": -224}, "vibrational_entropy_J_per_K_mol_atoms": {"50 K": 1.5, "100 K": 5.3, "200 K": 13.3, "298 K": 20.2, "600 K": 35.1, "1000 K": 47.3}, "isochoric_heat_capacity_J_per_K_mol_atoms": {"50 K": 3.2, "100 K": 8.2, "200 K": 15.2, "298 K": 19.0, "600 K": 23.1, "1000 K": 24.2}, "isochoric_specific_heat_at_298_K_J_per_g_K": 0.317, "mean_on_site_force_constant_N_per_m": {"Ag": 198, "Hf": 327, "Te": 693, "O": 222}, "rms_displacement_along_one_axis_at_298_K_Å": {"Ag": 0.078, "Hf": 0.064, "Te": 0.054, "O": 0.083}, "rms_displacement_along_one_axis_at_0_K_Å": {"Ag": 0.036, "Hf": 0.029, "Te": 0.027, "O": 0.056}, "rms_displacement_by_axis_at_298_K_Å": {"Ag": {"a": 0.067, "b": 0.102, "c": 0.059}, "Hf": {"a": 0.077, "b": 0.056, "c": 0.056}, "Te": {"a": 0.057, "b": 0.051, "c": 0.053}, "O": {"a": 0.088, "b": 0.084, "c": 0.077}}}, "ground_state": {"method": "r²SCAN", "program": "dft", "energy_above_hull_meV_per_atom": 36, "magnetic_order": "antiferromagnetic"}, "notes_on_the_results": {"notes": ["The optical frequencies at Γ are without the shift of the longitudinal modes, which takes none above the highest.", "The zone's boundary is listed only where a wave doubles the cell. The softest mode there has 46% of its kinetic energy on Hf, 33% on Te and 21% on O, and moves the atoms mostly along b.", "The spectrum has no gap wider than 6 cm⁻¹.", "The forces are those of its calculated antiferromagnetic order at 0 K.", "The remaining notes are on the crystal's structure and ground state.", "Without a U, the gap in r²SCAN of a compound with moments on an open d shell can be several times too narrow."]}, "run_times": {"this_property": ["r²SCAN single point, 102 runs (spin-polarised): from 84 s (24 atoms, 240 k-points) to 4.5 min (48 atoms, 120 k-points) on 16 vCPUs (AMD EPYC), summing to 5.2 h.", "PBEsol+U single point, 4 runs (24 atoms, spin-polarised): from 14 s (16 k-points, light settings) to 26 s (32 k-points) on 4 vCPUs (AMD EPYC), summing to 80 s.", "PBEsol+U single point, 2 runs (24 atoms, spin-polarised): 17 s (120 k-points) and 19 s (128 k-points) on 16 vCPUs (AMD EPYC).", "PBEsol+U search for the lowest filling of the orbitals, 2 runs (24 atoms, 12 k-points, spin-polarised, light settings): 9 to 12 s each on 4 vCPUs (AMD EPYC).", "PBEsol+U relaxation (24 atoms, 54 k-points, spin-polarised, 5 steps): 21 s on 16 vCPUs (AMD EPYC).", "PBEsol+U single point with band energies, 2 runs (24 atoms, 120 k-points, spin-polarised): 37 s (bands at 67 k-points) and 49 s (bands at 133 k-points) on 16 vCPUs (AMD EPYC).", "PBEsol+U DFPT permittivity and Born charges with their ground state (24 atoms, 80 k-points, further k-points of its own for the field's response, spin-polarised): 4.8 min on 16 vCPUs (AMD EPYC).", "phonopy, phonon spectrum and thermal properties from given force constants (12 atoms): 5 s on 4 vCPUs (AMD EPYC).", "phonopy, phonon density of states from given force constants (12 atoms): 3 s on 4 vCPUs (AMD EPYC).", "phonopy, phonon dispersion from given force constants (12 atoms): 2 s on 4 vCPUs (AMD EPYC).", "Together these used 85 vCPU-hours."]}}